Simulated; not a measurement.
{"defect": "a vacancy of O", "place": "4.6 Å from the electrode's outer plane at interface 2, in the monoclinic HfO₂", "stack": "monoclinic HfO₂(010) between W(110) electrodes with 5.6 more O per nm²", "series": ["A vacancy of O (3-fold in the interior), in a stack of monoclinic HfO₂(010) between W(110) electrodes with 5.6 more O per nm², by its depth"], "model": "The clean cell has 255 atoms and an area of 107 Å², with sides of 10.6 and 10.2 Å. It repeats the electrode and the oxide with no vacuum, so it's a shorted capacitor with two interfaces, whose outer planes of metal are 21.5 Å apart. The electrode is 5 atomic planes of bcc W(110). It's strained by +1.9% and −1.6% in the plane, to fit the oxide, which has r²SCAN's lattice. The oxide has 6 O atoms beyond its formula for each interface. From interface 1 to 2, its planes of 8 cations have 14, 16, 16, 16, 16, 16, 16 and 14 O atoms before, between and after them. The learned potential PET-MAD annealed its faces from 2200 K, with springs that kept the electrode whole and the layers from mixing. r²SCAN took the lowest of 3 such stacks, tried 28 local disturbances on it (none of the last round lowered it by over 0.06 eV), and relaxed its atoms and period. It is one model, and a real interface has many structures.", "method": "Plane-wave PAW DFT, with waves that fade out about a cutoff of 510 eV and end at 561, a shifted 2×2×1 k-mesh and 0.2 eV of Gaussian smearing, extrapolated to none. The meta-GGA r²SCAN and the screened hybrid HSE06 each relaxed all the atoms, and the meta-GGA LAK is a single point on r²SCAN's structures. Each functional's last run had a search for lower electronic states, and a free spin unless a note says otherwise. A hybrid gives the oxide the widest gap of these, and is the least suited to the metal. The learned potential PET-MAD relaxed 8 starts at this site. r²SCAN relaxed 1 of the resulting forms and the unrelaxed site, and then the lowest with its ions moved as for a higher and a lower charge. HSE06 began from r²SCAN's lowest, from any near rival of another charge, from the unrelaxed site, and with those moves if a level lay near the Fermi level. Before r²SCAN's lowest form was chosen, another learned potential relaxed 64 distortions of the best so far, which gave no new form to try. The lattice is the clean stack's. Every formation energy includes r²SCAN's step to a 4×4×1 mesh, which is −0.01 eV. The oxide's band edges are its bulk's in the same functional, lined up by the potential at its inner atoms. The cell is neutral, so any charge on the defect comes from the electrodes, whose Fermi level sets it. Every value is for this cell's 9.4 × 10¹³ defects per cm², with no correction to a lone defect. Inside the oxide that density favours smaller charges, lowers a positive defect's levels and raises a negative one's. No value has vibrations or temperature.", "known_errors": "Against 10 measured barriers for electrons, in stacks with stoichiometric interfaces, HSE06 was 1.34 eV off on average (42% of their size), mostly too low. That failed our check, as it did no better between like cases than predicting no change. Against 8 measured barriers for electrons, in stacks with oxidised interfaces, HSE06 was 0.80 eV off on average (25% of their size), mostly too low. That failed our check, as it did no better between like cases than predicting no change. A defect's shift of the barrier had the measured sign in 9 of 9 cases in HSE06, as a median over sites, though 7 of those medians were under 0.1 eV. No formation energy or size of a shift was checked. Where this model's barriers differ from a real gate's, a defect inside the oxide can take another charge there, and its energy differs by about its charge times that. In r²SCAN, doubling the cell's area (at one k-point) lowered the formation energies of charged defects inside the oxide by 0.07 to 0.21 eV in HfO₂ (four cases, averaging 3.5% of their mean size) and by 0.4 to 0.5 eV in SiO₂ (three, 23%). It moved two in amorphous Al₂O₃ by −0.1 and +0.7 eV, the second of which had rebuilt the small cell's glass, and two at an interface by up to 0.06 eV. A harder search, from other random starts, agreed within 0.02 eV in 22 of 23 sampled cases, and lowered one O vacancy in a glass by 1.4 eV (23%). Both used only PET-MAD. Further starts from another learned potential lowered 5 of 50 cases by over 0.1 eV, by a median of 0.4 eV (19%) and up to 4.8, and the method says whether this case had those. No search annealed, so a lower form can still be missed, above all in a glass.", "conventions": "A formation energy exchanges atoms with O₂ molecules. Edges and peaks count from the Fermi level, and the near atoms' places from the defect, with z rising through the oxide from interface 1 to 2. The barrier runs from the Fermi level to the oxide's conduction edge, and HSE06's is for its own relaxed stack. The bands' shift fades towards a far electrode because the two are shorted. A peak is one in the density of Kohn–Sham states on the oxide's atoms near the defect, between −5 and +2.8 eV, and isn't a charge transition level. An orbital of both spins that lay wholly on those atoms would count as two states. The defect's charge state counts from the clean site, and is inferred from the count of electrons, the spin and the electrode's gain of Bader electrons, where those agree. Other charge states are given if they were found within 0.7 eV in r²SCAN, or 0.35 in HSE06. The electrode's gain is a tenth to four fifths of the charge, since the oxide's polarisation offsets part of it, and its outer layer can take part. The energy of moving this site's O atom elsewhere is the vacancy's formation energy plus that of the O in its new place, in a separate cell with r²SCAN's structure, so the two don't interact. A negative scavenging energy means that the electrode's interior would take it. An O that is added at the interface often takes another's site and pushes that one along it or into the oxide, so its energy depends on this model's structure.", "the_site_in_the_clean_stack_in_r²SCAN": [{"atom": "O212", "bonds_angstrom": ["Hf 2.01", "Hf 2.04", "Hf 2.13"], "bader_charge": -1.34}], "formation_energy_eV": {"HSE06": 6.11, "LAK": 6.31, "r²SCAN": 6.39}, "inferred_charge_state": {"HSE06": "+1", "LAK": "+1", "r²SCAN": "+1"}, "other_charge_states_found_eV_higher": {"HSE06": {"+2": 0.16, "0": 0.15}, "LAK": {"+2": 0.33, "0": 0.11}, "r²SCAN": {"+2": 0.22, "0": 0.15}}, "scavenging_energies_eV": {"between the electrode's inner atoms": {"HSE06": 6.67, "LAK": 6.96, "r²SCAN": 6.55}}, "moving_its_O_to_the_nearer_interface_eV": {"HSE06": 2.45, "LAK": 2.47, "r²SCAN": 2.52}, "electron_barrier_of_the_clean_interface_eV": {"HSE06": 1.92, "LAK": 1.65, "r²SCAN": 1.51}, "agreement_of_the_functionals": {"formation_energy": "the same sign in all, with a spread of 0.28 eV, or 4% of its mean size"}, "relaxed_structure": {"HSE06": {"bonds_angstrom": {"Hf228": {"O252": 2.02, "O225": 2.05, "O240": 2.1, "O222": 2.15, "O242": 2.21, "O219": 2.38}, "Hf204": {"O188": 2.02, "O194": 2.1, "O217": 2.12, "O200": 2.12, "O199": 2.17, "O220": 2.19}, "Hf208": {"O224": 1.98, "O200": 2.04, "O196": 2.09, "O222": 2.11, "O218": 2.18, "O192": 2.28}}, "distances_across_the_vacancy_angstrom": {"Hf204–Hf208": {"now": 3.47, "clean": 3.35}, "Hf228–Hf208": {"now": 3.56, "clean": 3.43}, "Hf228–Hf204": {"now": 3.92, "clean": 3.82}}, "largest_move_of_a_host_atom_angstrom": {"within 5 Å": 0.19, "beyond": 0.07}, "near_atoms_angstrom": {"Hf204": [0.21, 1.68, -1.18], "Hf228": [0.91, -0.99, 1.61], "Hf208": [-1.73, -1.16, -0.77], "O222": [-0.48, -2.24, 0.55], "O200": [-1.47, 0.57, -1.83], "O225": [2.41, -0.04, 0.57], "O220": [-1.11, 2.45, 0.38], "O224": [-2.67, -0.1, 0.6], "O188": [1.11, 0.52, -2.57], "O242": [-0.82, -0.22, 2.76], "O217": [1.51, 2.46, 0.31], "O192": [-0.21, -2.06, -2.22], "Hf232": [-2.15, 1.4, 1.97], "O219": [2.18, -2.57, 0.37], "O240": [1.67, 0.42, 2.98], "Hf206": [1.01, -3.47, -1.11], "Hf209": [3.62, -1.16, -0.64], "O194": [-1.01, 3.0, -2.27], "O218": [-3.09, -2.56, 0.19], "O199": [1.62, 3.0, -2.19], "O252": [1.87, -2.23, 2.89], "O196": [-2.86, -2.06, -2.27]}}, "r²SCAN": {"bonds_angstrom": {"Hf228": {"O252": 2.03, "O225": 2.05, "O240": 2.11, "O222": 2.15, "O242": 2.21, "O219": 2.38}, "Hf204": {"O188": 2.02, "O194": 2.11, "O217": 2.12, "O200": 2.13, "O199": 2.17, "O220": 2.18}, "Hf208": {"O224": 1.98, "O200": 2.04, "O196": 2.08, "O222": 2.11, "O218": 2.19, "O192": 2.27}}, "distances_across_the_vacancy_angstrom": {"Hf204–Hf208": {"now": 3.46, "clean": 3.35}, "Hf228–Hf208": {"now": 3.54, "clean": 3.43}, "Hf228–Hf204": {"now": 3.91, "clean": 3.82}}, "largest_move_of_a_host_atom_angstrom": {"within 5 Å": 0.2, "beyond": 0.07}}}, "other_minima_without_the_electronic_search": {"HSE06": [{"eV_higher": 0.15}], "r²SCAN": [{"eV_higher": 0.15}, {"eV_higher": 0.22}]}, "electrons": {"HSE06": {"oxide_edges_nearest_the_defect_in_the_clean_stack_eV": {"valence": -3.84, "conduction": 1.84}, "those_edges_as_the_layer_of_defects_shifts_them_eV": {"valence": -4.0, "conduction": 1.68}, "peaks_that_it_adds_in_that_gap": [{"eV": -1.12, "state": "filled", "states_on_the_near_atoms": 0.8, "mostly_on": ["Hf204", "Hf228", "Hf208"]}, {"eV": 0.99, "state": "empty", "states_on_the_near_atoms": 0.8, "mostly_on": ["Hf204", "Hf228", "Hf208"]}], "bader_electrons_gained_by_the_electrode": 0.41, "bader_charges": {"Hf228": 2.58, "Hf204": 2.41, "Hf208": 2.62}, "their_changes_from_the_clean_stack": {"Hf228": -0.18, "Hf204": -0.36, "Hf208": -0.15}, "spin_on_the_near_atoms_muB": 0.89, "shift_of_the_oxide's_bands_eV_by_distance_from_that_interface": {"5 Å": -0.17, "9 Å": -0.19, "12 Å": -0.14, "15 Å": -0.1, "18 Å": -0.05}}, "LAK": {"oxide_edges_nearest_the_defect_in_the_clean_stack_eV": {"valence": -3.22, "conduction": 1.58}, "those_edges_as_the_layer_of_defects_shifts_them_eV": {"valence": -3.39, "conduction": 1.42}, "peaks_that_it_adds_in_that_gap": [{"eV": -1.03, "state": "filled", "states_on_the_near_atoms": 0.9, "mostly_on": ["Hf204", "Hf228", "Hf208"]}, {"eV": 0.67, "state": "empty", "states_on_the_near_atoms": 0.8, "mostly_on": ["Hf204", "Hf228", "Hf208"]}], "bader_electrons_gained_by_the_electrode": 0.43, "bader_charges": {"Hf228": 2.56, "Hf204": 2.41, "Hf208": 2.62}, "their_changes_from_the_clean_stack": {"Hf228": -0.2, "Hf204": -0.37, "Hf208": -0.15}, "spin_on_the_near_atoms_muB": 0.87, "shift_of_the_oxide's_bands_eV_by_distance_from_that_interface": {"5 Å": -0.17, "9 Å": -0.19, "12 Å": -0.14, "15 Å": -0.1, "18 Å": -0.05}}, "r²SCAN": {"oxide_edges_nearest_the_defect_in_the_clean_stack_eV": {"valence": -3.13, "conduction": 1.45}, "those_edges_as_the_layer_of_defects_shifts_them_eV": {"valence": -3.29, "conduction": 1.29}, "peaks_that_it_adds_in_that_gap": [{"eV": -0.88, "state": "filled", "states_on_the_near_atoms": 0.8, "mostly_on": ["Hf204", "Hf228", "Hf208"]}, {"eV": 0.66, "state": "empty", "states_on_the_near_atoms": 0.8, "mostly_on": ["Hf204", "Hf228", "Hf208"]}], "bader_electrons_gained_by_the_electrode": 0.41, "bader_charges": {"Hf228": 2.52, "Hf204": 2.38, "Hf208": 2.57}, "their_changes_from_the_clean_stack": {"Hf228": -0.2, "Hf204": -0.34, "Hf208": -0.16}, "spin_on_the_near_atoms_muB": 0.87, "shift_of_the_oxide's_bands_eV_by_distance_from_that_interface": {"5 Å": -0.16, "9 Å": -0.18, "12 Å": -0.14, "15 Å": -0.09, "18 Å": -0.05}}}, "run_times": ["search of the defect's forms with the learned potential PET-MAD, 3 runs (254 to 256 atoms): 205 to 330 s each on 16 vCPUs (AMD EPYC, Intel Xeon).", "relaxation with r²SCAN, 15 runs (255 to 256 atoms): 265 to 829 s each on 16 vCPUs (AMD EPYC, Intel Xeon).", "single point with r²SCAN, 9 runs (254 to 256 atoms): 250 to 1,718 s each on 32 vCPUs (AMD EPYC, Intel Xeon).", "relaxation with r²SCAN, 4 runs (254 atoms): 504 to 1,534 s each on 32 vCPUs (AMD EPYC, Intel Xeon).", "relaxations with a learned potential, and not DFT, 3 runs (254 to 256 atoms): 8 to 15 s each on one shared H100.", "single point with r²SCAN (254 atoms): 82 s on one H200.", "single point with HSE06, 4 runs (255 to 256 atoms): 220 to 272 s each on one H200.", "relaxation with HSE06, 7 runs (254 to 255 atoms): 44 to 119 s each on one H200.", "single point with HSE06, 3 runs (254 atoms): 233 to 271 s each on one H100.", "single point with LAK, 6 runs (254 to 256 atoms): 1,233 to 3,633 s each on 32 vCPUs (AMD EPYC, Intel Xeon).", "survey of an interstitial's places with the learned potential PET-MAD, 2 runs (256 atoms): 121 to 137 s each on 16 vCPUs (AMD EPYC, Intel Xeon).", "single point with PBEsol, 3 runs (255 to 256 atoms): 559 to 1,562 s each on 32 vCPUs (AMD EPYC, Intel Xeon)."]}